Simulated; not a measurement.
{"formula": "ZrTeSe2", "space_group": "P2_1/m", "property": "Bader charges", "method": {"name": "r²SCAN+rVV10, with Bader's analysis of the density", "program": "our DFT code", "known_error": "In our tests on over 100 crystals, our DFT code's and VASP's mean charges of an element differed by 0.01 e in the median, and by about 0.3 e at most, in perchlorates, where our DFT code's match a calculation with all the electrons."}, "notes": ["Sites are numbered by element in the order of the structure's list, and are given only where an element's atoms differ by 0.05 e or more.", "A Bader charge is not an oxidation state: in a salt it's usually smaller, and in an alloy it also counts how the atoms share the space.", "Our own script averages the atoms' charges, and gives any maximum of the density on a bond between two like atoms of a non-metal or metalloid to those atoms.", "Electrons between the atoms, as in an electride, count as an atom's unless the density has a maximum there.", "The values leave out spin–orbit coupling."], "caution": "The crystal's structure or ground state is in some doubt; see the notes after the results.", "structure": {"cell": {"a": 5.464, "b": 3.852, "c": 9.927, "beta": 99.87}, "sites": [["Zr", "2e", 0.2025, 0.25, 0.3494], ["Te", "2e", 0.6365, 0.25, 0.8499], ["Se", "2e", 0.0823, 0.25, 0.7999], ["Se", "2e", 0.731, 0.25, 0.4512]], "relaxed_in": "r²SCAN+rVV10", "starting_structure": "a calculated one from the Open Quantum Materials Database"}, "values": {"mean_charges_e": {"Zr": 1.92, "Te": -0.18, "Se": -0.87}, "charges_of_unlike_sites_e": {"Se1": -0.69, "Se2": -1.04}, "mean_basin_volumes_Å3": {"Zr": 13.7, "Te": 34.3, "Se": 27.5}}, "ground_state": {"method": "r²SCAN+rVV10", "program": "our DFT code", "energy_above_hull_meV_per_atom": 46, "magnetic_order": "none"}, "notes_on_the_results": {"notes": ["The remaining notes are on the crystal's structure and ground state.", "The ground state's bands, in r²SCAN+rVV10, touch or overlap only slightly, and that functional can close a real gap."]}, "run_times": {"this_property": ["Our DFT code, r²SCAN+rVV10 single point with Bader charges (8 atoms, 440 k-points): 15 s on 16 vCPUs (AMD EPYC)."]}}